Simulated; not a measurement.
{"material": "amorphous SiO₂/largely crystalline HfO₂ with an oxide layer of 50% Sc and 50% Zr", "family": "dipole layers between amorphous silica and largely crystalline hafnia", "design": {"dopant": "Sc", "codopant": "Zr", "share": 50}, "added_cations_1e14_per_cm2": {"Sc": 3.63, "Zr": 3.63}, "method": "Learned potentials made this structure. NEP89 quenched the two films, and PET-MAD relaxed them, and then, with every mass set to 25 u, melted the middle of the stack at 5000 K, held it at 3200 K for 4.5 ps, cooled it to 1400 K in 9 ps and then to 100 K, and relaxed it. r²SCAN at 500 eV (PAW, Γ point, dipole correction) then relaxed it for up to 12 steps, towards 0.12 eV/Å. Atoms tagged 0 stayed where the potentials put them, and those tagged 2 moved as one body. The undoped stacks' and crystalline oxides' values were calculated beforehand in the DFT code, with the same PAW files. A threshold shift is the vacuum step of a blank, which is the same stack with a layer of HfO₂, less this stack's.", "check_against_measurements": "This method missed its check: for six elements, differences between mean shifts were 0.32 V off, where 0.25 was allowed and predicting no change gives 0.44. That supports a large change's direction, and not its size. The other quantities are unchecked. Measured with Sc alone, in other stacks: −0.05 V for a whole film of its oxide, with fixed charge taken out (Adachi et al., ECS Transactions 11(4), 157, 2007). No measured shift was compared for Zr.", "limits": "There is no silicon channel, gate metal or fixed charge, and the layer was put at the interface by hand. The potentials have no explicit long-range electrostatics. PET-MAD's energies favour large dipoles more than r²SCAN's do, so it probably exaggerates differences between layers. The slab's free faces can set its gap. The melt's height is fixed by an assumed volume for each oxide, which the added thickness mostly repeats.", "note": "This is one small glass. Its step scatters from glass to glass by 0.6 to 1.2 V, depending on the layer, so only the mean of many is a prediction. A state's shares are as the DFT code divides it among the atoms, and another division would give other shares.", "zero_of_the_shifts": "The blank only adds HfO₂ to HfO₂, which should shift nothing, yet its vacuum step lies 0.26 ± 0.05 V from that of the stack with no layer, for an unknown cause. So the zero of these shifts is unsure by about that much, and those from the blank were mostly more negative than the measured ones. This layer's mean shift is negative from the blank and positive from the stack with no layer, so the calculation doesn't show which way it moves a threshold.", "threshold_shift_of_all_cells_V": {"mean": -0.01, "standard_error": 0.059, "cells": 127, "mean_from_the_stack_with_no_layer": 0.251}, "r2SCAN": {"vacuum_step_hafnia_less_silica_eV": -1.472, "slab_gap_eV": 4.426, "highest_filled_state_shares": {"O": 0.95, "Si": 0.01, "Hf": 0.03, "Sc": 0.0, "Zr": 0.01}, "lowest_empty_state_shares": {"O": 0.41, "Si": 0.0, "Hf": 0.58, "Sc": 0.01, "Zr": 0.0}, "threshold_shift_V": 0.103, "largest_force_left_eV_per_angstrom": 0.116, "dopants": {"Sc": {"effective_coordination_number": 4.78, "oxygen_bond_angstrom": 2.059, "share_of_its_oxygens_on_Si": 0.41, "share_of_its_oxygens_on_Hf": 0.59}, "Zr": {"effective_coordination_number": 5.2, "oxygen_bond_angstrom": 2.079, "share_of_its_oxygens_on_Si": 0.58, "share_of_its_oxygens_on_Hf": 0.47}}, "Si_O_Si_bridges": 40, "oxygens_on_one_Si": 16, "O_O_bonds": 0}, "structure_from_the_learned_potentials": {"cell_angstrom": [10.5, 10.5, 29.0], "elements": "O O Si O O O O Si Si O O Si O O O Si O O Si Si Si O O Si O O O Si O O Si Si O O O O O Si Si O O O Si Si O O Si O O Si O O O O O O O O O Si O Si Si O O O O Si Si O O Si Hf O O O Hf Hf O O O Hf O Hf O Hf Hf O O Hf Hf O O O O Hf O O O O Hf Hf O Hf Hf O O O O O O O O O Hf Hf Hf Hf O O O O O Hf O O Hf O O O O Hf O O O Hf Hf O O O Hf O O O O O O O O Sc O Sc Sc O O O O O O O O Zr Zr Zr Zr Sc", "tags": "1000101110101100011011011111001100111011010100010001010111100101000010001122121211112122222221222112121221121122111212221221111111121222112212211111111111111111111111", "positions_angstrom": [[10.356, 5.318, 12.254], [0.514, 7.755, 8.107], [7.578, 5.099, 6.145], [5.448, 2.96, 7.499], [1.005, 0.771, 13.107], [6.96, 9.418, 5.928], [0.992, 10.32, 15.634], [1.107, 4.334, 12.544], [3.028, 0.311, 9.658], [1.35, 4.02, 5.561], [1.653, 7.718, 12.257], [0.034, 3.964, 6.545], [1.702, 0.765, 10.508], [5.568, 0.568, 13.187], [3.249, 5.728, 5.791], [6.077, 6.374, 8.399], [7.47, 6.648, 5.571], [9.757, 6.092, 9.719], [1.678, 1.592, 11.878], [3.808, 7.034, 6.555], [7.725, 2.924, 11.486], [8.224, 4.43, 11.074], [5.039, 7.69, 5.726], [8.636, 3.993, 16.266], [7.928, 9.499, 12.922], [7.854, 1.821, 10.308], [6.15, 2.858, 11.842], [5.442, 6.786, 11.35], [6.71, 7.757, 7.832], [0.316, 5.029, 7.737], [7.945, 0.498, 9.392], [4.158, 0.351, 12.388], [4.504, 6.445, 7.929], [2.979, 3.756, 7.632], [7.294, 4.139, 15.27], [4.109, 10.342, 10.824], [8.5, 7.173, 11.64], [4.164, 3.02, 8.456], [9.183, 5.746, 11.174], [0.985, 3.017, 11.586], [4.05, 3.232, 5.308], [1.799, 6.272, 9.809], [5.555, 2.891, 5.893], [8.721, 9.552, 14.376], [9.461, 0.794, 8.739], [3.743, 1.508, 8.865], [9.966, 0.881, 7.21], [7.96, 9.608, 10.293], [0.534, 10.145, 6.897], [2.902, 4.169, 6.041], [2.411, 9.718, 8.636], [6.183, 6.289, 9.992], [6.595, 4.036, 5.381], [5.55, 5.558, 12.423], [0.008, 2.388, 6.933], [10.038, 8.674, 14.137], [6.147, 8.199, 11.762], [2.476, 5.157, 12.085], [3.904, 7.096, 11.046], [0.559, 6.25, 8.748], [9.084, 4.483, 5.98], [7.727, 8.617, 11.575], [1.488, 8.949, 7.551], [4.353, 3.78, 9.877], [8.576, 0.774, 6.4], [6.12, 1.372, 5.718], [6.996, 5.216, 7.681], [7.029, 0.372, 6.654], [2.378, 6.654, 11.296], [2.605, 8.134, 6.665], [6.599, 0.377, 8.278], [6.583, 7.89, 6.208], [1.481, 1.969, 18.431], [2.857, 9.056, 20.126], [6.454, 5.591, 23.684], [1.534, 0.343, 21.878], [4.351, 3.857, 19.393], [2.646, 9.09, 22.159], [8.541, 2.948, 17.594], [9.311, 3.841, 21.679], [5.039, 3.511, 14.01], [1.452, 5.833, 18.48], [6.369, 1.558, 15.971], [9.486, 3.818, 19.515], [4.011, 2.093, 23.648], [1.511, 9.262, 17.292], [0.059, 0.339, 23.265], [4.064, 0.343, 21.684], [9.26, 2.092, 23.639], [2.648, 2.092, 22.168], [7.895, 5.59, 22.156], [9.258, 5.595, 23.635], [6.455, 9.086, 23.684], [2.854, 2.104, 19.964], [1.202, 2.091, 23.692], [5.31, 0.337, 23.268], [4.062, 3.84, 21.684], [0.249, 0.17, 18.234], [8.62, 9.122, 20.127], [6.781, 3.838, 21.877], [4.121, 7.464, 19.605], [5.309, 7.337, 23.262], [10.495, 5.67, 19.842], [5.309, 3.838, 23.269], [7.897, 2.089, 22.161], [8.042, 5.494, 19.918], [2.853, 5.612, 20.0], [1.532, 3.84, 21.878], [5.301, 5.832, 19.448], [5.264, 9.09, 19.046], [9.309, 7.339, 21.672], [6.782, 0.339, 21.874], [0.636, 3.864, 18.319], [5.026, 9.125, 16.199], [5.616, 5.387, 14.608], [0.057, 3.84, 23.267], [6.771, 1.96, 17.86], [2.645, 5.592, 22.162], [1.201, 5.593, 23.686], [9.313, 0.344, 21.677], [7.537, 9.005, 15.371], [4.06, 7.338, 21.678], [6.454, 2.087, 23.688], [4.048, 0.18, 19.551], [8.004, 2.148, 19.971], [3.125, 3.945, 17.86], [9.184, 0.471, 19.531], [5.998, 3.859, 18.114], [1.256, 5.677, 16.492], [2.99, 7.411, 17.936], [3.762, 5.36, 15.325], [0.056, 7.34, 23.259], [5.222, 1.778, 19.175], [1.528, 7.341, 21.867], [4.012, 9.088, 23.634], [7.895, 9.089, 22.154], [6.86, 5.715, 18.084], [7.689, 0.161, 18.119], [6.779, 7.34, 21.867], [1.203, 9.087, 23.684], [9.249, 7.298, 19.519], [9.261, 9.091, 23.629], [4.01, 5.593, 23.639], [0.376, 7.775, 18.339], [8.317, 2.486, 12.931], [9.794, 3.369, 15.389], [7.68, 7.582, 18.25], [0.022, 2.057, 19.86], [3.436, 9.795, 13.37], [6.722, 9.072, 17.324], [9.002, 0.595, 14.789], [5.681, 9.179, 14.337], [3.985, 7.364, 16.06], [2.215, 8.201, 15.543], [2.802, 0.202, 17.979], [1.425, 3.682, 13.99], [8.695, 5.337, 17.164], [1.584, 2.242, 16.356], [5.074, 7.343, 14.237], [5.841, 6.352, 16.511], [3.304, 1.82, 12.288], [2.232, 4.186, 15.894], [1.507, 9.034, 13.887], [0.246, 1.63, 14.9], [6.601, 2.254, 14.087], [4.476, 3.802, 11.831]]}, "structure_after_r2SCAN": {"cell_angstrom": [10.5, 10.5, 29.0], "elements": "O O Si O O O O Si Si O O Si O O O Si O O Si Si Si O O Si O O O Si O O Si Si O O O O O Si Si O O O Si Si O O Si O O Si O O O O O O O O O Si O Si Si O O O O Si Si O O Si Hf O O O Hf Hf O O O Hf O Hf O Hf Hf O O Hf Hf O O O O Hf O O O O Hf Hf O Hf Hf O O O O O O O O O Hf Hf Hf Hf O O O O O Hf O O Hf O O O O Hf O O O Hf Hf O O O Hf O O O O O O O O Sc O Sc Sc O O O O O O O O Zr Zr Zr Zr Sc", "tags": "1000101110101100011011011111001100111011010100010001010111100101000010001122121211112122222221222112121221121122111212221221111111121222112212211111111111111111111111", "positions_angstrom": [[10.237, 5.431, 12.18], [0.514, 7.755, 8.107], [7.578, 5.099, 6.145], [5.448, 2.96, 7.499], [0.687, 0.925, 12.83], [6.96, 9.418, 5.928], [0.69, 10.528, 15.343], [0.969, 4.418, 12.355], [2.955, 0.351, 9.62], [1.35, 4.02, 5.561], [1.497, 7.827, 12.095], [0.034, 3.964, 6.545], [1.575, 0.865, 10.326], [5.349, 0.689, 13.089], [3.249, 5.728, 5.791], [6.077, 6.374, 8.399], [7.47, 6.648, 5.571], [9.713, 6.172, 9.667], [1.474, 1.732, 11.664], [3.808, 7.034, 6.555], [7.679, 2.99, 11.414], [8.163, 4.483, 10.955], [5.039, 7.69, 5.726], [8.365, 4.195, 16.067], [7.703, 9.641, 12.785], [7.813, 1.834, 10.284], [6.106, 2.954, 11.792], [5.338, 6.843, 11.28], [6.71, 7.757, 7.832], [0.316, 5.029, 7.737], [7.936, 0.522, 9.363], [3.929, 0.481, 12.336], [4.504, 6.445, 7.929], [2.979, 3.756, 7.632], [7.025, 4.289, 15.08], [3.961, 10.378, 10.82], [8.38, 7.235, 11.583], [4.164, 3.02, 8.456], [9.074, 5.828, 11.088], [0.869, 3.184, 11.289], [4.05, 3.232, 5.308], [1.791, 6.237, 9.776], [5.555, 2.891, 5.893], [8.435, 9.68, 14.261], [9.461, 0.794, 8.739], [3.743, 1.508, 8.865], [9.966, 0.881, 7.21], [7.942, 9.611, 10.206], [0.534, 10.145, 6.897], [2.902, 4.169, 6.041], [2.411, 9.718, 8.636], [6.146, 6.305, 9.983], [6.595, 4.036, 5.381], [5.423, 5.602, 12.325], [0.008, 2.388, 6.933], [9.748, 8.802, 14.008], [6.028, 8.266, 11.658], [2.372, 5.247, 12.057], [3.812, 7.182, 10.971], [0.559, 6.25, 8.748], [9.084, 4.483, 5.98], [7.608, 8.674, 11.489], [1.488, 8.949, 7.551], [4.342, 3.823, 9.836], [8.576, 0.774, 6.4], [6.12, 1.372, 5.718], [6.996, 5.216, 7.681], [7.029, 0.372, 6.654], [2.299, 6.73, 11.247], [2.605, 8.134, 6.665], [6.599, 0.377, 8.278], [6.583, 7.89, 6.208], [1.061, 2.134, 18.15], [2.426, 9.257, 19.802], [6.011, 5.793, 23.366], [1.092, 0.545, 21.56], [3.938, 4.062, 19.113], [2.203, 9.292, 21.842], [8.205, 3.113, 17.34], [8.868, 4.044, 21.362], [4.809, 3.558, 13.864], [1.042, 6.06, 18.162], [6.018, 1.689, 15.8], [9.106, 4.035, 19.211], [3.568, 2.295, 23.33], [1.147, 9.453, 17.008], [-0.384, 0.542, 22.947], [3.622, 0.546, 21.366], [8.817, 2.295, 23.321], [2.206, 2.295, 21.851], [7.453, 5.792, 21.838], [8.816, 5.798, 23.317], [6.012, 9.288, 23.366], [2.437, 2.305, 19.662], [0.76, 2.293, 23.374], [4.867, 0.539, 22.951], [3.619, 4.042, 21.367], [-0.143, 0.344, 17.943], [8.223, 9.314, 19.814], [6.338, 4.04, 21.559], [3.716, 7.668, 19.304], [4.866, 7.54, 22.944], [10.092, 5.878, 19.536], [4.866, 4.041, 22.952], [7.454, 2.292, 21.844], [7.633, 5.689, 19.647], [2.436, 5.816, 19.689], [1.089, 4.043, 21.561], [4.9, 6.039, 19.178], [4.854, 9.298, 18.771], [8.866, 7.542, 21.355], [6.339, 0.541, 21.557], [0.282, 4.064, 18.04], [4.674, 9.216, 15.925], [5.288, 5.469, 14.453], [-0.386, 4.043, 22.95], [6.405, 2.172, 17.668], [2.203, 5.795, 21.844], [0.758, 5.795, 23.368], [8.87, 0.547, 21.359], [7.232, 9.11, 15.207], [3.617, 7.54, 21.36], [6.011, 2.289, 23.37], [3.64, 0.384, 19.254], [7.587, 2.343, 19.666], [2.775, 4.162, 17.555], [8.792, 0.658, 19.231], [5.604, 4.046, 17.864], [0.893, 5.876, 16.179], [2.602, 7.596, 17.637], [3.384, 5.46, 15.027], [-0.386, 7.542, 22.942], [4.821, 1.976, 18.928], [1.085, 7.543, 21.55], [3.569, 9.291, 23.317], [7.453, 9.292, 21.836], [6.467, 5.882, 17.851], [7.297, 0.356, 17.87], [6.337, 7.542, 21.549], [0.76, 9.29, 23.366], [8.846, 7.498, 19.208], [8.818, 9.293, 23.312], [3.567, 5.795, 23.322], [-0.032, 7.974, 18.023], [8.27, 2.58, 12.869], [9.554, 3.623, 15.197], [7.25, 7.759, 17.986], [-0.394, 2.26, 19.564], [3.17, 9.947, 13.297], [6.319, 9.272, 17.104], [8.667, 0.732, 14.682], [5.42, 9.24, 14.104], [3.594, 7.476, 15.744], [1.848, 8.368, 15.299], [2.415, 0.411, 17.678], [1.166, 3.651, 13.755], [8.378, 5.51, 17.015], [1.191, 2.39, 16.11], [4.754, 7.423, 13.986], [5.431, 6.468, 16.284], [3.084, 1.933, 12.155], [1.842, 4.333, 15.664], [1.196, 9.216, 13.658], [-0.112, 1.826, 14.613], [6.436, 2.361, 13.965], [4.366, 3.838, 11.77]]}, "run_times": ["melt and quench of 2 cells with the learned potential PET-MAD, 64 runs (166 atoms): 2,042 to 5,586 s each on 4 vCPUs (AMD EPYC, Intel Xeon).", "r²SCAN relaxation, 128 runs (166 atoms): 121 to 901 s each on 16 vCPUs (AMD EPYC, Intel Xeon).", "HSE06 single point, 4 runs (166 atoms): 577 to 1,641 s each on 16 vCPUs (AMD EPYC, Intel Xeon)."]}